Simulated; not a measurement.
{"formula": "C18H15N3O", "space_group": "P2_1", "property": "band gap", "method": {"name": "HSE06, without phonons or spin–orbit coupling, but for the values that name the coupling", "program": "dft", "known_error": ""}, "notes": ["Coordinates of k are in the reciprocal axes of the conventional cell."], "values": {"band_gap_eV": 3.83, "gap_type": "indirect, but nearly direct", "valence_top_at": "zone-boundary point k = (0, 0, 0.5)", "conduction_bottom_at": "zone-boundary point k = (0.5, 0, 0)", "least_direct_gap_eV": 3.86, "least_direct_gap_at": "zone-boundary point k = (0.5, 0, 0)", "band_gap_with_spin_orbit_eV": 3.83}, "structure": {"cell": {"a": 9.164, "b": 5.56, "c": 14.129, "beta": 104.61}, "sites": [["C", "2a", 0.018, 0, 0.4211], ["C", "2a", 0.0424, 0.0724, 0.1666], ["C", "2a", 0.0674, 0.6179, 0.3554], ["C", "2a", 0.0862, 0.0846, 0.6839], ["C", "2a", 0.1205, 0.825, 0.4083], ["C", "2a", 0.1357, 0.4675, 0.619], ["C", "2a", 0.1788, 0.028, 0.0107], ["C", "2a", 0.1882, 0.2596, 0.6714], ["C", "2a", 0.1911, 0.8501, 0.0823], ["C", "2a", 0.2473, 0.9948, 0.9346], ["C", "2a", 0.2743, 0.6415, 0.0772], ["C", "2a", 0.2868, 0.8566, 0.4538], ["C", "2a", 0.3277, 0.7838, 0.9274], ["C", "2a", 0.3405, 0.6082, 1.0009], ["C", "2a", 0.3971, 0.7447, 0.85], ["C", "2a", 0.4204, 0.9454, 0.3215], ["C", "2a", 0.4607, 0.7038, 0.7861], ["C", "2a", 0.4672, 0.1606, 0.289], ["H", "2a", -0.0067, 0.0398, 0.2279], ["H", "2a", 0.0469, 0.602, 0.8999], ["H", "2a", 0.0585, 0.161, 0.4628], ["H", "2a", 0.1269, 0.9212, 0.7237], ["H", "2a", 0.1158, 0.2308, 0.1813], ["H", "2a", 0.1168, 0.1921, 0.0138], ["H", "2a", 0.1469, 0.4809, 0.3465], ["H", "2a", 0.2148, 0.6043, 0.6092], ["H", "2a", 0.2376, 0.1338, 0.8796], ["H", "2a", 0.308, 0.2332, 0.7023], ["H", "2a", 0.2856, 0.507, 0.1342], ["H", "2a", 0.3068, 0.944, 0.525], ["H", "2a", 0.3445, 0.6835, 0.4621], ["H", "2a", 0.4032, 0.4454, 0.9969], ["H", "2a", 0.4252, 0.7598, 0.3002], ["O", "2a", 0.1268, 0.8616, 0.1582], ["N", "2a", 0.3607, 0.0095, 0.3954], ["N", "2a", 0.368, 0.2484, 0.4095], ["N", "2a", 0.432, 0.3418, 0.3455]], "relaxed_in": "r²SCAN+rVV10", "starting_structure": "a measured one from the Crystallography Open Database"}, "ground_state": {"method": "r²SCAN+rVV10", "program": "dft", "energy_above_hull_meV_per_atom": 279, "band_gap_eV": 3.11, "magnetic_order": "none"}, "notes_on_the_results": {"notes": ["Spin–orbit coupling doesn't change the gap in r²SCAN on this structure, and so is taken not to change HSE06's.", "The remaining notes are on the crystal's structure and ground state.", "Its volume ends 6% smaller than in the measured structure from which it began. The calculation leaves out thermal and zero-point expansion."]}, "run_times": {"this_property": ["HSE06 single point with band energies (74 atoms, 8 k-points, bands at 4 k-points): 61 s on 16 vCPUs (Intel Xeon).", "r²SCAN single point, 2 runs (74 atoms): 24 s (18 k-points) and 40 s (60 k-points) on 16 vCPUs (Intel Xeon).", "r²SCAN single point with band energies, 2 runs (74 atoms, 18 k-points): 27 s (bands at 43 k-points) and 53 s (bands at 29 k-points) on 16 vCPUs.", "r²SCAN+SOC single point with band energies (74 atoms, 18 k-points, with a search for the band edges over many further k-points): 6.0 min on 16 vCPUs (Intel Xeon).", "Together these used 2.5 vCPU-hours.", "Of these, the runs added for a study of the band edges with spin–orbit coupling (methods run: r²SCAN, r²SCAN+SOC) used 2.3 vCPU-hours.", "A calculation may also rest on runs that weren't added for it."]}}